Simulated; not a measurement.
{"formula": "Zn2NBr", "space_group": "Pna2_1", "property": "Pockels effect", "method": {"name": "r²SCAN perturbation theory for χ⁽²⁾, the Raman tensors, the Born charges and the vibrations at Γ, in a clamped cell at 0 K and at low optical frequency", "program": "The DFT code, with our own scripts for combining those by Veithen, Gonze and Ghosez's formula", "known_error": "The error of these figures isn't known, since our tests against measurement counted no such run."}, "notes": ["The remaining notes are on the crystal's structure and ground state.", "The gap in r²SCAN is typically 20 to 30% too narrow, by our tests."], "caution": "Some of these results are doubtful; see the notes after them.", "structure": {"cell": {"a": 6.207, "b": 7.639, "c": 6.087}, "sites": [["Zn", "4a", 0.0076, 0.0118, 0], ["Zn", "4a", 0.1252, 0.6789, 0.2236], ["N", "4a", 0.0726, 0.1275, 0.7384], ["Br", "4a", 0.0845, 0.6156, 0.7423]], "relaxed_in": "r²SCAN", "starting_structure": "a calculated one from the Materials Project"}, "values": {"largest_r_pm_per_V": null, "largest_n3r_pm_per_V": null, "largest_n3r_over_the_permittivity_along_the_field_pm_per_V": null}, "ground_state": {"method": "r²SCAN", "program": "dft", "energy_above_hull_meV_per_atom": 0, "magnetic_order": "none"}, "notes_on_the_results": {"notes": ["This run failed a check, so its figures are only in these notes, as calculated, and aren't given as values. The polar vibrations' springs are so weak, above all that of the one at 14 cm⁻¹, that an error of 0.06 eV/Å² in the force constants could change the result by more than a quarter. That vibration's kinetic energy is 99% Zn.", "The electrons' response keeps r²SCAN's own gap, which is about 2.5 eV on its k-mesh, though a mesh can miss the band edges. The cell is clamped, as above its acoustic resonances, so the part that a piezoelectric strain adds is left out.", "r in pm/V, with its electrons' and its ions' parts in brackets, and x, y and z along a, b and c: r₃₃ = +7.13 (+0.58, +6.55), r₁₃ = −2.06 (−0.22, −1.83), r₅₁ = −0.84 (−0.21, −0.62), r₄₂ = −0.81 (−0.30, −0.52), r₂₃ = +0.50 (−0.30, +0.80), and symmetry gives the rest.", "The largest coefficient for any polarisation of the light and direction of the field is 7.13 pm/V, for light polarised along c and a field along c. The clamped permittivity along that field is 39.2.", "Of that coefficient, taken as positive, the electrons give +0.58 pm/V and the ions +6.55. The ions' largest parts come from the vibrations at 14 cm⁻¹ (+3.80 pm/V, with its kinetic energy 99% on Zn) and 46 cm⁻¹ (+2.60 pm/V, with 59% on Br and 41% on Zn). With the force constants stiffer by an assumed error of 0.06 eV/Å², the largest r would be about 4.79 pm/V. With them as much softer, it could change far more.", "The electrons' refractive index n at low frequency is 2.166 for light polarised along a, 2.211 along b and 2.225 along c. A field E changes the refractive index n by −n³rE/2.", "The product n³r reaches 78.5 pm/V, for about the same light and field as r.", "The ratio of n³r to the clamped permittivity along the field reaches 2.29 pm/V, for light polarised at θ = 7° from z and φ = 0° from x, and a field at θ = 55° from z and φ = 180° from x. There n is 2.224, the clamped permittivity is 20.3, and r is 4.22 pm/V, of which the electrons give +0.37 pm/V and the ions +3.85. The ions' largest parts come from the vibrations at 14 cm⁻¹ (+2.19 pm/V, with its kinetic energy 99% on Zn) and 46 cm⁻¹ (+1.45 pm/V, with 59% on Br and 41% on Zn). With the force constants stiffer by an assumed error of 0.06 eV/Å², the r in the largest n³r over the permittivity would be about 2.87 pm/V. With them as much softer, it could change far more."]}, "run_times": {"this_property": ["r²SCAN DFPT Raman tensors and χ⁽²⁾ with their ground state (16 atoms, 48 k-points, 180-point k-mesh for the density and further k-points of its own for the field's response): 3.4 min on 16 vCPUs (AMD EPYC).", "r²SCAN DFPT Γ-point phonons, permittivity and Born charges with their ground state (16 atoms, 54 k-points, further k-points of its own for the field's response): 52 s on 16 vCPUs (AMD EPYC).", "r²SCAN DFPT Γ-point phonons with their ground state (16 atoms, 200 k-points): 1.7 min on 16 vCPUs (AMD EPYC).", "Together these used 96 vCPU-minutes."]}}